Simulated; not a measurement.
{"formula": "NbVAl2", "space_group": "P4/mmm", "property": "orbital make-up of the electronic states", "method": {"name": "r²SCAN, with Löwdin's projections of the states", "program": "our DFT code", "known_error": "In our tests on 61 crystals, our DFT code and VASP agreed within 0.05 eV on a centre and 1 point on a share nine times in ten, but another choice of orbitals often changes a share by 10 to 60% of itself, and typically moves a centre by 0.1 eV, or by 0.3 for an early metal's d and 0.7 for a metal's p."}, "notes": ["Our DFT code projects the states on free atoms' orbitals, made orthogonal by Löwdin's method, and our own script averages over energy, so counts and shares are approximate.", "A shell's centre is the mean energy of the middle 80% of its filled states, over all its element's atoms, and its marks are the means around their 10% and 90% points. Its count includes its share of the bonds, so a formally empty shell has one too.", "Energies are from the Fermi level, and states are counted down to −17 eV. A shell may have gaps between its marks, so its centre is a mean and needn't be a level. Weight in a distant band can pull a mark far out, and the centre too.", "Densities of states are of both spins, and are converged to about 5%, except beside narrow peaks and in dips. Those at the Fermi level are averaged over about 0.1 eV, so beside a steep edge they take in its tail.", "The rest of the states lies in shells that aren't named, such as most elements' outer s, or in no orbital, as between the atoms. Most metals' empty p shells aren't projected on, so their neighbours' counts and shares take in part of that weight.", "The remaining notes are on the crystal's structure and ground state.", "r²SCAN can give a metal moments that are too large, or that the real one lacks, and can choose the wrong order."], "structure": {"cell": {"a": 3.894, "c": 4.108}, "sites": [["Nb", "1a", 0, 0, 0], ["V", "1c", 0.5, 0.5, 0], ["Al", "2e", 0, 0.5, 0.5]], "relaxed_in": "r²SCAN", "starting_structure": "a calculated one from the Alexandria database"}, "values": {"filled_shells": {"Nb 4d": {"electrons_per_atom": 4.6, "centre_eV": -2.35, "lower_mark_eV": -5.0, "upper_mark_eV": -0.7}, "V 3d": {"electrons_per_atom": 3.9, "centre_eV": -1.65, "lower_mark_eV": -3.8, "upper_mark_eV": -0.4}, "Al 3p": {"electrons_per_atom": 2.3, "centre_eV": -3.51, "lower_mark_eV": -7.1, "upper_mark_eV": -1.2}}, "states_at_the_fermi_level_per_eV_per_atom": 0.35, "mean_states_per_eV_per_atom_in_ranges_from_the_fermi_level": {"−1.5 to 0 eV": 0.67, "−0.3 to 0 eV": 0.38, "0 to 0.3 eV": 0.43, "0 to 1.5 eV": 0.8}, "shares_at_the_fermi_level_percent": {"V 3d": 44, "Nb 4d": 29, "Al 3p": 17, "the rest": 10}, "states_at_the_fermi_level_per_eV_per_atom_of_its_element": {"Nb 4d": 0.41, "V 3d": 0.62, "Al 3p": 0.12}}, "ground_state": {"method": "r²SCAN", "program": "our DFT code", "energy_above_hull_meV_per_atom": 76, "magnetic_order": "antiferromagnetic"}, "notes_on_the_results": {"notes": ["Within 1.5 eV of the Fermi level the density of states, per eV and atom and averaged over about 0.1 eV, is highest (1.12) at +1.30 eV. Within 1.5 eV of the Fermi level it is lowest (0.35) at −0.05 eV."]}, "run_times": {"this_property": ["Our DFT code, r²SCAN single point with density of states (8 atoms, 441 k-points, 2,304-point k-mesh for the density of states, spin-polarised): 21 s on 16 vCPUs (AMD EPYC)."]}}